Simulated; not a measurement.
{"formula": "HgGaTeCl", "space_group": "P3m1", "property": "refractive index and optical absorption", "method": {"name": "r²SCAN+rVV10 by independent particles, moved to HSE06's gap, without excitons, local fields, phonons or spin–orbit coupling", "program": "dft", "known_error": "In our tests on 54 crystals with direct gaps over 1.2 eV, it missed the refractive index measured below the gap by 3% on average, while Abbe numbers were about a quarter too high, and absorption near the edge was often only half the measured."}, "notes": ["Local fields would lower the index and the absorption most for light polarised perpendicular to its layers. In our tests on four layered semiconductors, that index less the one within the layers was 0.2 to 0.6 too high, so a large birefringence may be half the real one, and a small one many times too small or of the wrong sign.", "The onsets share the error of HSE06's gap. In our tests on 150 semiconductors to which it gave 1 to 4 eV, HSE06 missed the measured gap by 0.3 eV on average, and was up to about 1 eV too narrow in ionic ones.", "Coordinates of k are in the reciprocal axes of the conventional cell.", "The remaining notes are on the crystal's structure and ground state.", "The gap in r²SCAN+rVV10 is typically 20 to 30% too narrow, by our tests."], "caution": "Some of these results are doubtful; see the notes after them.", "values": {"refractive_index_at_long_wavelengths": 2.51, "electronic_permittivity": 6.31, "refractive_index_at_589_nm": 2.84, "refractive_index_at_589_nm_by_polarisation": {"across c": 2.9, "along c": 2.71}, "birefringence_at_long_wavelengths": 0.141, "birefringence_at_589_nm": 0.189, "abbe_number": null, "onset_of_direct_absorption_at_1_per_μm_eV": 2.45, "onset_above_band_gap_eV": 0.24, "onset_of_direct_absorption_at_10_per_μm_eV": 2.77, "direct_absorption_at_589_nm_per_μm": 0, "efficiency_of_an_ideal_solar_cell_0.5_μm_thick_by_direct_absorption_percent": 11.9}, "structure": {"cell": {"a": 4.044, "c": 9.023}, "sites": [["Hg", "1a", 0, 0, 0], ["Ga", "1b", "1/3", "2/3", 0.4674], ["Te", "1c", "2/3", "1/3", 0.3321], ["Cl", "1b", "1/3", "2/3", 0.7054]], "relaxed_in": "r²SCAN+rVV10", "starting_structure": "a calculated one from the Alexandria database"}, "ground_state": {"method": "r²SCAN+rVV10", "program": "dft", "energy_above_hull_meV_per_atom": 105, "magnetic_order": "none"}, "notes_on_the_results": {"notes": ["Every transition is moved up by 0.33 eV, which makes the least direct gap 2.45 eV, as in HSE06. The band gap in HSE06 is 2.21 eV, and without phonons nothing is absorbed between the two.", "The transition across r²SCAN+rVV10's least direct gap, at a point near k = (0, 0.42, 0.16), is allowed: its Kane energy 2|p|²/m is 2.00 eV, as a mean over polarisations (1.4 across c and 3.3 along c).", "Up to 9 eV, the mean ε₂, smoothed by 0.1 eV, has peaks of 10 at 4.1 eV and 7.6 at 5.3 eV.", "The mean index rises by 0.4800 from 656 to 486 nm, for an Abbe number of 3.8, which doesn't count, since the crystal absorbs at or near those wavelengths.", "Sunlight (AM1.5G) offers 10.5 mA/cm² above the band gap of 2.21 eV, of which a film 500 nm thick on a mirror, with no reflection at its front, absorbs 6.8 by direct transitions. With only the radiative loss of a perfect absorber with that gap, a film's efficiency would be 11.9%.", "Spin–orbit coupling, which is left out, narrows the least direct gap by 0.05 eV, and may move the onsets by as much.", "The remaining notes are on the crystal's structure and ground state.", "The crystal's relaxation moved far from the starting structure.", "The crystal's relaxation began in space group Cm with 4 atoms in the primitive cell, and ended within 0.03 Å of the higher symmetry of space group P3m1."]}, "run_times": {"this_property": ["HSE06 single point with band energies (4 atoms, 72 k-points, bands at 3 k-points): 19 s on 16 vCPUs (Intel Xeon).", "r²SCAN+rVV10 single point with independent-particle optics (4 atoms, 144 k-points, 51 bands, k·p interpolation between the k-points): 55 s on 4 vCPUs (Intel Xeon).", "r²SCAN+rVV10 single point with independent-particle optics (4 atoms, 144 k-points, 1 k-point for the optics, 9 empty bands): 36 s on 4 vCPUs (Intel Xeon).", "Together these used 11 vCPU-minutes."]}}